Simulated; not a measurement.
{"formula": "Sc2Ni2Si", "space_group": "C2/c", "property": "optical response and colour of a metal", "method": {"name": "r²SCAN", "program": "dft", "known_error": "In our tests on 21 metals, its reflectance near 633 nm missed the measured one by 4 percentage points in the median, but by 19 to 28 in copper, TiN and AuAl₂, and in an earlier test by 38 in VN."}, "notes": ["The spectrum is that of independent particles, without local fields or spin–orbit coupling. The free electrons' damping isn't calculated, but taken as 0.1 eV. The transitions between bands are smeared by 0.1 eV, and their lifetimes, which would smooth peaks and dips, are left out.", "A reflectance is a flat surface's at normal incidence, and the colour is that of its mirror reflection in daylight. They and ε are means over polarisations. The film is free-standing and has that mean ε, and the sunlight is AM1.5G. The sphere is far smaller than the wavelength, and a value for a range is a mean over photon energy.", "The lowest plasmon is taken as the first energy at which ε₁ rises through zero with an ε₂ under 2, or under 5 if that zero is sharp. The strongest peak of energy loss can lie far higher. Over 8 eV ε₁ often grazes zero, so the plasmon can be many eV wide, and another zero could have counted. Its energy hasn't been tested against measurement."], "structure": {"cell": {"a": 8.637, "b": 5.055, "c": 7.177, "beta": 103.82}, "sites": [["Sc", "8f", 0.1507, 0.1401, 0.1503], ["Ni", "8f", 0.1302, 0.3675, 0.4991], ["Si", "4e", 0, 0.6482, 0.25]], "relaxed_in": "r²SCAN", "starting_structure": "a calculated one from the Alexandria database"}, "values": {"unscreened_plasma_energy_of_free_electrons_eV": 2.84, "least_unscreened_plasma_energy_over_polarisations_eV": 2.22, "polarisation_of_plasmon_and_onset": "in the direction in which the crystal conducts best", "lowest_plasmon_eV": 15.22, "interband_onset_eV": null, "reflectance_percent": {"450 nm": 48, "550 nm": 48, "633 nm": 53, "650 nm": 53}, "permittivity_at_633_nm": {"ε1": -1.5, "ε2": 17}, "interband_ε2": {"0.5 eV": 84, "0.75 eV": 54, "1 eV": 35, "1.25 eV": 23, "1.5 eV": 22, "2 eV": 17, "3 eV": 13, "5 eV": 8.4}, "plasmonic_quality_−ε1/ε2_at_633_nm": 0.09, "colour_CIELAB": {"L*": 75, "a*": 3, "b*": 1, "C*": 3}, "sunlight_absorbed_by_an_opaque_piece_percent": 43, "daylight_through_a_10_nm_film_percent": 29, "width_of_hyperbolic_range_eV": 0.0, "absorption_of_a_small_sphere_in_water_um2_per_um3": {"400 to 700 nm": 17, "700 to 1350 nm": 5.7}, "mean_interband_ε2_from_800_to_2500_nm": 40}, "ground_state": {"method": "r²SCAN", "program": "dft", "energy_above_hull_meV_per_atom": 20, "magnetic_order": "none"}, "notes_on_the_results": {"notes": ["The free electrons' plasma energy is 2.84 eV (3.3 nearly perpendicular to the ab plane, 2.9 along b and 2.2 at 3° from a). The plasmon is given for light polarised in the direction in which the crystal conducts best. That polarisation's ε₁ first rises through zero at 2.32 eV, but with an ε₂ of 11 that is too damped to count as a plasmon. The lowest zero that is sharp, or has little loss, is the plasmon at 15.22 eV.", "For light polarised in the direction in which the crystal conducts best, the ε₂ of the transitions between bands is already over 1 at 0.3 eV, the lowest energy that is looked at, so no onset is given. A clear window, in which it stays under 1 just above the plasmon, is looked for only where the plasmon lies under 5 eV.", "At 633 nm, by axis, ε is −4.5 + 15i at 17° from c, −0.45 + 22i at 31° from a and 0.40 + 14i along b. Depending on the polarisation, the reflectance runs from 47 to 57%, a contrast of 10 points.", "The absorption of a small sphere of it in water has no strong, clear peak between 0.5 and 5 eV, but rises to 60 μm² per μm³ by 5 eV. The sphere's plasmon needs ε₁ near −3.5 and a small ε₂.", "From 0.3 eV, the lowest energy that is looked at, to 1.83 eV, ε₁ is negative for one polarisation and positive for another, and that is the widest of several such stretches. But to count as hyperbolic it has to be larger in size than ε₂ in both, and no such range is 0.05 eV wide. Within that stretch it comes nearest at 1.32 eV, where ε is −19 + 17i at 6° from c and 11 + 28i nearly perpendicular to the bc plane."]}, "run_times": {"this_property": ["r²SCAN single point with independent-particle optics (10 atoms, 405 k-points, 151 bands, k·p interpolation between the k-points): 72 s on 16 vCPUs (Intel Xeon)."]}}